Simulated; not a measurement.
{"series": "Pairs of H in oxygen vacancies in amorphous InGaZnO₄", "what_changes": "the site, named by the metals about the O that was taken out", "about": "These values are gathered from the members' own records, and the series may have further members that aren't given here. A pair of members is compared in the methods that have both. The methods disagree on it if two put it in opposite orders, each by more than any stated margin, and it's otherwise too close to tell if one is within that margin. Signs are counted likewise. A percentage is null where the mean size is within the margin. Agreement between methods doesn't show that they're right.", "quantities": [{"quantity": "the level (+2/0) from the conduction edge, in eV", "methods_and_checks": ["Plane-wave PAW DFT, in periodic amorphous cells of about 72 metal atoms that a learned potential quenched and r²SCAN relaxed. r²SCAN found the structures, and the hybrids are single points there. DD-PBE0 has 1/ε∞ of exact exchange, and HISS is a double range-separated hybrid. \"HSE06, relaxed\" is no single point, but has each structure converged again in HSE06. At each charge DFT relaxed starting structures about the site, and for a full shell that stayed there a learned potential proposed more. The lowest form at the site was taken, which needn't be the lowest in the cell. Where hops were searched, it then settled, step by step, into any lower minimum that it reaches with its electrons kept, either over less than 0.2 eV or, if that minimum is no hop away, by a way no higher than its lowest hop. Values are for the settled form unless they say otherwise. At charge 0 only forms with both H on metals were searched, and others may lie lower. At +2, which was searched less widely, the pair is H₂, or one H on metal with a hydroxyl near it. A formation energy has the Fermi level at the conduction edge, counts O from ½O₂ and H from ½H₂ at rest, and has Kumagai and Oba's correction for a charge's images. A level (q/q′) is the Fermi level at which those charges tie. Levels are counted from the same method's conduction edge in the perfect cell, with its atoms at rest, so a negative one is in the gap and a positive one in the band. A site that has no such form, as one that traps nothing, has no value. From each method's conduction edge, 29 levels lay on average 0.57 eV higher in r²SCAN than in the RPA with G₀W₀'s edge, and 0.40 higher in HSE06 (19 and 14% of G₀W₀'s gap). DD-PBE0's and HISS's differed from the RPA's by 2 and 5% of it (root mean squares), though their gaps are 17% wider. In a larger sample r²SCAN's offset from the RPA was about 60% greater in Ga₂O₃ than in In-rich films, and HSE06's 35% (from seven and eight levels), so both probably understate a fall in levels with Ga. Shallow forms may ionise in a larger cell, and are commonest in films with little Ga. We found no measured thermodynamic level or formation energy of this defect in an amorphous film, so those and their trends with composition are unchecked. HSE06's gap of amorphous InGaZnO₄ is 21% under measured ones, and DD-PBE0's and HISS's are 8 to 9% over."], "members": [{"member": "cell 1, site 81 (InGa2)", "r²SCAN": 0.65, "HSE06": 0.41, "DD-PBE0": -0.01, "HISS": -0.06, "HSE06, relaxed": 0.38}, {"member": "cell 1, site 94 (In3)", "r²SCAN": 0.46, "HSE06": 0.36, "DD-PBE0": -0.03, "HISS": 0.14, "HSE06, relaxed": 0.32}, {"member": "cell 2, site 136 (GaZn2)", "r²SCAN": 0.28, "HSE06": 0.1, "DD-PBE0": -0.31, "HISS": -0.31}, {"member": "cell 2, site 148 (In2GaZn)", "note": "Its defect led to a lower form of the cell.", "r²SCAN": 0.94, "HSE06": 0.75, "DD-PBE0": 0.35, "HISS": 0.39, "HSE06, relaxed": 0.73}, {"member": "cell 3, site 110 (In2Zn)", "r²SCAN": 0.91, "HSE06": 0.85, "DD-PBE0": 0.44, "HISS": 0.48}, {"member": "cell 3, site 151 (In3Zn)", "r²SCAN": 0.68, "HSE06": 0.5, "DD-PBE0": 0.09, "HISS": 0.15, "HSE06, relaxed": 0.47}, {"member": "cell 4, site 130 (Ga2Zn)", "r²SCAN": 0.55, "HSE06": 0.36, "DD-PBE0": -0.05, "HISS": -0.04, "HSE06, relaxed": 0.33}, {"member": "cell 4, site 162 (InGaZn)", "r²SCAN": 0.32, "HSE06": 0.18, "DD-PBE0": -0.23, "HISS": -0.19, "HSE06, relaxed": 0.15}, {"member": "cell 5, site 102 (In2GaZn)", "r²SCAN": 0.93, "HSE06": 0.75, "DD-PBE0": 0.34, "HISS": 0.37, "HSE06, relaxed": 0.71}, {"member": "cell 5, site 92 (In3Ga)", "r²SCAN": 0.97, "HSE06": 0.82, "DD-PBE0": 0.41, "HISS": 0.41, "HSE06, relaxed": 0.78}, {"member": "cell 6, site 119 (In3Zn)", "r²SCAN": 0.91, "HSE06": 0.78, "DD-PBE0": 0.39, "HISS": 0.47, "HSE06, relaxed": 0.75}, {"member": "cell 6, site 132 (GaZn3)", "r²SCAN": 0.81, "HSE06": 0.67, "DD-PBE0": 0.27, "HISS": 0.33, "HSE06, relaxed": 0.64}, {"member": "cell 7, site 117 (InGaZn)", "r²SCAN": 0.7, "DD-PBE0": 0.11, "HISS": 0.17, "HSE06, relaxed": 0.5}, {"member": "cell 7, site 140 (In2Ga)", "r²SCAN": 1.18, "HSE06": 0.99, "DD-PBE0": 0.59, "HISS": 0.64, "HSE06, relaxed": 0.94}, {"member": "cell 8, site 114 (Ga2Zn)", "r²SCAN": 0.75, "HSE06": 0.58, "DD-PBE0": 0.18, "HISS": 0.24, "HSE06, relaxed": 0.56}, {"member": "cell 8, site 155 (In3Zn)", "r²SCAN": 0.61, "HSE06": 0.44, "DD-PBE0": 0.04, "HISS": 0.11, "HSE06, relaxed": 0.41}]}, {"quantity": "the level (+2/0) from the conduction edge once each charge has made the most downhill of its lowest few hops, if any, in eV", "methods_and_checks": ["Plane-wave PAW DFT, in periodic amorphous cells of about 72 metal atoms that a learned potential quenched and r²SCAN relaxed. r²SCAN found the structures, and the hybrids are single points there. DD-PBE0 has 1/ε∞ of exact exchange, and HISS is a double range-separated hybrid. \"HSE06, relaxed\" is no single point, but has each structure converged again in HSE06. At each charge DFT relaxed starting structures about the site, and for a full shell that stayed there a learned potential proposed more. The lowest form at the site was taken, which needn't be the lowest in the cell. Where hops were searched, it then settled, step by step, into any lower minimum that it reaches with its electrons kept, either over less than 0.2 eV or, if that minimum is no hop away, by a way no higher than its lowest hop. Values are for the settled form unless they say otherwise. At charge 0 only forms with both H on metals were searched, and others may lie lower. At +2, which was searched less widely, the pair is H₂, or one H on metal with a hydroxyl near it. A formation energy has the Fermi level at the conduction edge, counts O from ½O₂ and H from ½H₂ at rest, and has Kumagai and Oba's correction for a charge's images. A level (q/q′) is the Fermi level at which those charges tie. Levels are counted from the same method's conduction edge in the perfect cell, with its atoms at rest, so a negative one is in the gap and a positive one in the band. A site that has no such form, as one that traps nothing, has no value. From each method's conduction edge, 29 levels lay on average 0.57 eV higher in r²SCAN than in the RPA with G₀W₀'s edge, and 0.40 higher in HSE06 (19 and 14% of G₀W₀'s gap). DD-PBE0's and HISS's differed from the RPA's by 2 and 5% of it (root mean squares), though their gaps are 17% wider. In a larger sample r²SCAN's offset from the RPA was about 60% greater in Ga₂O₃ than in In-rich films, and HSE06's 35% (from seven and eight levels), so both probably understate a fall in levels with Ga. Shallow forms may ionise in a larger cell, and are commonest in films with little Ga. We found no measured thermodynamic level or formation energy of this defect in an amorphous film, so those and their trends with composition are unchecked. HSE06's gap of amorphous InGaZnO₄ is 21% under measured ones, and DD-PBE0's and HISS's are 8 to 9% over."], "members": [{"member": "cell 1, site 81 (InGa2)", "r²SCAN": 0.61, "HSE06": 0.39, "DD-PBE0": 0.01, "HISS": 0.11, "HSE06, relaxed": 0.33}, {"member": "cell 1, site 94 (In3)", "r²SCAN": 0.46, "HSE06": 0.36, "DD-PBE0": -0.03, "HISS": 0.14, "HSE06, relaxed": 0.32}, {"member": "cell 2, site 136 (GaZn2)", "r²SCAN": 0.28, "HSE06": 0.1, "DD-PBE0": -0.31, "HISS": -0.31}, {"member": "cell 2, site 148 (In2GaZn)", "note": "Its defect led to a lower form of the cell.", "r²SCAN": 0.94, "HSE06": 0.75, "DD-PBE0": 0.35, "HISS": 0.39, "HSE06, relaxed": 0.73}, {"member": "cell 3, site 110 (In2Zn)", "r²SCAN": 0.86, "HSE06": 0.77, "DD-PBE0": 0.38, "HISS": 0.47}, {"member": "cell 3, site 151 (In3Zn)", "r²SCAN": 0.55, "HSE06": 0.39, "DD-PBE0": -0.02, "HISS": 0.05, "HSE06, relaxed": 0.37}, {"member": "cell 4, site 130 (Ga2Zn)", "r²SCAN": 0.51, "HSE06": 0.3, "DD-PBE0": -0.11, "HISS": -0.12, "HSE06, relaxed": 0.28}, {"member": "cell 4, site 162 (InGaZn)", "r²SCAN": 0.03, "HSE06": -0.12, "DD-PBE0": -0.5, "HISS": -0.36, "HSE06, relaxed": -0.15}, {"member": "cell 5, site 102 (In2GaZn)", "r²SCAN": 0.83, "HSE06": 0.61, "DD-PBE0": 0.21, "HISS": 0.31, "HSE06, relaxed": 0.57}, {"member": "cell 5, site 92 (In3Ga)", "r²SCAN": 0.86, "HSE06": 0.72, "DD-PBE0": 0.31, "HISS": 0.31, "HSE06, relaxed": 0.68}, {"member": "cell 6, site 119 (In3Zn)", "r²SCAN": 0.91, "HSE06": 0.78, "DD-PBE0": 0.39, "HISS": 0.47, "HSE06, relaxed": 0.75}, {"member": "cell 6, site 132 (GaZn3)", "r²SCAN": 0.81, "HSE06": 0.67, "DD-PBE0": 0.27, "HISS": 0.33, "HSE06, relaxed": 0.64}, {"member": "cell 7, site 117 (InGaZn)", "r²SCAN": 0.6, "HSE06": 0.39, "DD-PBE0": 0.0, "HISS": 0.13, "HSE06, relaxed": 0.37}, {"member": "cell 7, site 140 (In2Ga)", "r²SCAN": 1.18, "HSE06": 0.99, "DD-PBE0": 0.59, "HISS": 0.64, "HSE06, relaxed": 0.94}, {"member": "cell 8, site 114 (Ga2Zn)", "r²SCAN": 0.53, "HSE06": 0.34, "DD-PBE0": -0.05, "HISS": 0.05, "HSE06, relaxed": 0.3}, {"member": "cell 8, site 155 (In3Zn)", "r²SCAN": 0.53, "HSE06": 0.33, "DD-PBE0": -0.06, "HISS": 0.06, "HSE06, relaxed": 0.31}], "agreement": {"margin": 0.05, "all methods": {"on_each_member's_sign": {"agree": 7, "disagree": 3, "too_close_to_tell": 6}, "on_each_pair's_order": {"agree": 89, "disagree": 4, "too_close_to_tell": 27}}, "HSE06 against r²SCAN": {"on_each_member's_sign": {"agree": 15, "disagree": 0, "too_close_to_tell": 1}, "on_each_pair's_order": {"agree": 92, "disagree": 0, "too_close_to_tell": 28}, "mean_difference": -0.17, "mean_absolute_difference_as_percent_of_the_mean_size": 25.9, "mean_absolute_difference_in_changes_between_members_as_percent_of_their_mean_size": 14.9}, "DD-PBE0 against r²SCAN": {"on_each_member's_sign": {"agree": 7, "disagree": 3, "too_close_to_tell": 6}, "on_each_pair's_order": {"agree": 93, "disagree": 0, "too_close_to_tell": 27}, "mean_difference": -0.566, "mean_absolute_difference_as_percent_of_the_mean_size": 86.4, "mean_absolute_difference_in_changes_between_members_as_percent_of_their_mean_size": 15.4}, "HISS against r²SCAN": {"on_each_member's_sign": {"agree": 11, "disagree": 2, "too_close_to_tell": 3}, "on_each_pair's_order": {"agree": 94, "disagree": 4, "too_close_to_tell": 22}, "mean_difference": -0.489, "mean_absolute_difference_as_percent_of_the_mean_size": 74.5, "mean_absolute_difference_in_changes_between_members_as_percent_of_their_mean_size": 28.1}, "HSE06, relaxed against r²SCAN": {"on_each_member's_sign": {"agree": 13, "disagree": 0, "too_close_to_tell": 1}, "on_each_pair's_order": {"agree": 67, "disagree": 0, "too_close_to_tell": 24}, "mean_difference": -0.208, "mean_absolute_difference_as_percent_of_the_mean_size": 31.1, "mean_absolute_difference_in_changes_between_members_as_percent_of_their_mean_size": 15.2}}}, {"quantity": "the formation energy at charge +2, in eV", "methods_and_checks": ["Plane-wave PAW DFT, in periodic amorphous cells of about 72 metal atoms that a learned potential quenched and r²SCAN relaxed. r²SCAN found the structures, and the hybrids are single points there. DD-PBE0 has 1/ε∞ of exact exchange, and HISS is a double range-separated hybrid. \"HSE06, relaxed\" is no single point, but has each structure converged again in HSE06. At each charge DFT relaxed starting structures about the site, and for a full shell that stayed there a learned potential proposed more. The lowest form at the site was taken, which needn't be the lowest in the cell. Where hops were searched, it then settled, step by step, into any lower minimum that it reaches with its electrons kept, either over less than 0.2 eV or, if that minimum is no hop away, by a way no higher than its lowest hop. Values are for the settled form unless they say otherwise. At charge 0 only forms with both H on metals were searched, and others may lie lower. At +2, which was searched less widely, the pair is H₂, or one H on metal with a hydroxyl near it. A formation energy has the Fermi level at the conduction edge, counts O from ½O₂ and H from ½H₂ at rest, and has Kumagai and Oba's correction for a charge's images. A level (q/q′) is the Fermi level at which those charges tie. Levels are counted from the same method's conduction edge in the perfect cell, with its atoms at rest, so a negative one is in the gap and a positive one in the band. A site that has no such form, as one that traps nothing, has no value. From each method's conduction edge, 29 levels lay on average 0.57 eV higher in r²SCAN than in the RPA with G₀W₀'s edge, and 0.40 higher in HSE06 (19 and 14% of G₀W₀'s gap). DD-PBE0's and HISS's differed from the RPA's by 2 and 5% of it (root mean squares), though their gaps are 17% wider. In a larger sample r²SCAN's offset from the RPA was about 60% greater in Ga₂O₃ than in In-rich films, and HSE06's 35% (from seven and eight levels), so both probably understate a fall in levels with Ga. Shallow forms may ionise in a larger cell, and are commonest in films with little Ga. We found no measured thermodynamic level or formation energy of this defect in an amorphous film, so those and their trends with composition are unchecked. HSE06's gap of amorphous InGaZnO₄ is 21% under measured ones, and DD-PBE0's and HISS's are 8 to 9% over."], "members": [{"member": "cell 1, site 81 (InGa2)", "r²SCAN": 2.95, "HSE06": 3.26, "DD-PBE0": 4.11, "HISS": 4.4, "HSE06, relaxed": 3.3}, {"member": "cell 1, site 94 (In3)", "r²SCAN": 2.05, "HSE06": 2.11, "DD-PBE0": 2.91, "HISS": 2.94, "HSE06, relaxed": 2.17}, {"member": "cell 2, site 136 (GaZn2)", "r²SCAN": 2.29, "HSE06": 2.75, "DD-PBE0": 3.55, "HISS": 3.72, "HSE06, relaxed": 2.82}, {"member": "cell 2, site 148 (In2GaZn)", "note": "Its defect led to a lower form of the cell.", "r²SCAN": 1.8, "HSE06": 2.05, "DD-PBE0": 2.86, "HISS": 3.0, "HSE06, relaxed": 2.1}, {"member": "cell 3, site 110 (In2Zn)", "r²SCAN": 1.88, "HSE06": 1.97, "DD-PBE0": 2.77, "HISS": 2.79}, {"member": "cell 3, site 151 (In3Zn)", "r²SCAN": 2.66, "HSE06": 2.84, "DD-PBE0": 3.67, "HISS": 3.79, "HSE06, relaxed": 2.9}, {"member": "cell 4, site 130 (Ga2Zn)", "r²SCAN": 2.05, "HSE06": 2.29, "DD-PBE0": 3.1, "HISS": 3.15, "HSE06, relaxed": 2.35}, {"member": "cell 4, site 162 (InGaZn)", "r²SCAN": 3.11, "HSE06": 3.24, "DD-PBE0": 4.05, "HISS": 4.03, "HSE06, relaxed": 3.3}, {"member": "cell 5, site 102 (In2GaZn)", "r²SCAN": 2.27, "HSE06": 2.46, "DD-PBE0": 3.26, "HISS": 3.33, "HSE06, relaxed": 2.53}, {"member": "cell 5, site 92 (In3Ga)", "r²SCAN": 2.72, "HSE06": 2.95, "DD-PBE0": 3.79, "HISS": 4.05, "HSE06, relaxed": 3.01}, {"member": "cell 6, site 119 (In3Zn)", "r²SCAN": 2.43, "HSE06": 2.57, "DD-PBE0": 3.37, "HISS": 3.43, "HSE06, relaxed": 2.61}, {"member": "cell 6, site 132 (GaZn3)", "r²SCAN": 2.61, "HSE06": 2.82, "DD-PBE0": 3.63, "HISS": 3.74, "HSE06, relaxed": 2.86}, {"member": "cell 7, site 117 (InGaZn)", "r²SCAN": 2.53, "HSE06": 2.77, "DD-PBE0": 3.58, "HISS": 3.63, "HSE06, relaxed": 2.81}, {"member": "cell 7, site 140 (In2Ga)", "r²SCAN": 1.77, "HSE06": 2.08, "DD-PBE0": 2.91, "HISS": 3.13, "HSE06, relaxed": 2.18}, {"member": "cell 8, site 114 (Ga2Zn)", "r²SCAN": 2.78, "HSE06": 3.12, "DD-PBE0": 3.95, "HISS": 4.09, "HSE06, relaxed": 3.17}, {"member": "cell 8, site 155 (In3Zn)", "r²SCAN": 2.59, "HSE06": 2.8, "DD-PBE0": 3.61, "HISS": 3.68, "HSE06, relaxed": 2.84}], "agreement": {"margin": 0.05, "all methods": {"on_each_member's_sign": {"agree": 16, "disagree": 0}, "on_each_pair's_order": {"agree": 99, "disagree": 8, "too_close_to_tell": 13}}, "HSE06 against r²SCAN": {"on_each_member's_sign": {"agree": 16, "disagree": 0}, "on_each_pair's_order": {"agree": 105, "disagree": 3, "too_close_to_tell": 12}, "mean_difference": 0.224, "mean_absolute_difference_as_percent_of_the_mean_size": 9.3, "mean_absolute_difference_in_changes_between_members_as_percent_of_their_mean_size": 23.5}, "DD-PBE0 against r²SCAN": {"on_each_member's_sign": {"agree": 16, "disagree": 0}, "on_each_pair's_order": {"agree": 106, "disagree": 4, "too_close_to_tell": 10}, "mean_difference": 1.04, "mean_absolute_difference_as_percent_of_the_mean_size": 43.2, "mean_absolute_difference_in_changes_between_members_as_percent_of_their_mean_size": 25.5}, "HISS against r²SCAN": {"on_each_member's_sign": {"agree": 16, "disagree": 0}, "on_each_pair's_order": {"agree": 101, "disagree": 8, "too_close_to_tell": 11}, "mean_difference": 1.15, "mean_absolute_difference_as_percent_of_the_mean_size": 47.8, "mean_absolute_difference_in_changes_between_members_as_percent_of_their_mean_size": 43.8}, "HSE06, relaxed against r²SCAN": {"on_each_member's_sign": {"agree": 15, "disagree": 0}, "on_each_pair's_order": {"agree": 92, "disagree": 1, "too_close_to_tell": 12}, "mean_difference": 0.289, "mean_absolute_difference_as_percent_of_the_mean_size": 11.9, "mean_absolute_difference_in_changes_between_members_as_percent_of_their_mean_size": 24.3}}}, {"quantity": "the formation energy at charge 0, in eV", "methods_and_checks": ["Plane-wave PAW DFT, in periodic amorphous cells of about 72 metal atoms that a learned potential quenched and r²SCAN relaxed. r²SCAN found the structures, and the hybrids are single points there. DD-PBE0 has 1/ε∞ of exact exchange, and HISS is a double range-separated hybrid. \"HSE06, relaxed\" is no single point, but has each structure converged again in HSE06. At each charge DFT relaxed starting structures about the site, and for a full shell that stayed there a learned potential proposed more. The lowest form at the site was taken, which needn't be the lowest in the cell. Where hops were searched, it then settled, step by step, into any lower minimum that it reaches with its electrons kept, either over less than 0.2 eV or, if that minimum is no hop away, by a way no higher than its lowest hop. Values are for the settled form unless they say otherwise. At charge 0 only forms with both H on metals were searched, and others may lie lower. At +2, which was searched less widely, the pair is H₂, or one H on metal with a hydroxyl near it. A formation energy has the Fermi level at the conduction edge, counts O from ½O₂ and H from ½H₂ at rest, and has Kumagai and Oba's correction for a charge's images. A level (q/q′) is the Fermi level at which those charges tie. Levels are counted from the same method's conduction edge in the perfect cell, with its atoms at rest, so a negative one is in the gap and a positive one in the band. A site that has no such form, as one that traps nothing, has no value. From each method's conduction edge, 29 levels lay on average 0.57 eV higher in r²SCAN than in the RPA with G₀W₀'s edge, and 0.40 higher in HSE06 (19 and 14% of G₀W₀'s gap). DD-PBE0's and HISS's differed from the RPA's by 2 and 5% of it (root mean squares), though their gaps are 17% wider. In a larger sample r²SCAN's offset from the RPA was about 60% greater in Ga₂O₃ than in In-rich films, and HSE06's 35% (from seven and eight levels), so both probably understate a fall in levels with Ga. Shallow forms may ionise in a larger cell, and are commonest in films with little Ga. We found no measured thermodynamic level or formation energy of this defect in an amorphous film, so those and their trends with composition are unchecked. HSE06's gap of amorphous InGaZnO₄ is 21% under measured ones, and DD-PBE0's and HISS's are 8 to 9% over."], "members": [{"member": "cell 1, site 81 (InGa2)", "r²SCAN": 4.25, "HSE06": 4.07, "DD-PBE0": 4.09, "HISS": 4.28, "HSE06, relaxed": 4.06}, {"member": "cell 1, site 94 (In3)", "r²SCAN": 2.97, "HSE06": 2.83, "DD-PBE0": 2.86, "HISS": 3.22, "HSE06, relaxed": 2.81}, {"member": "cell 2, site 136 (GaZn2)", "r²SCAN": 2.86, "HSE06": 2.95, "DD-PBE0": 2.93, "HISS": 3.1}, {"member": "cell 2, site 148 (In2GaZn)", "note": "Its defect led to a lower form of the cell.", "r²SCAN": 3.67, "HSE06": 3.56, "DD-PBE0": 3.57, "HISS": 3.78, "HSE06, relaxed": 3.56}, {"member": "cell 3, site 110 (In2Zn)", "r²SCAN": 3.71, "HSE06": 3.67, "DD-PBE0": 3.64, "HISS": 3.75, "HSE06, relaxed": 3.68}, {"member": "cell 3, site 151 (In3Zn)", "r²SCAN": 4.03, "HSE06": 3.84, "DD-PBE0": 3.85, "HISS": 4.09, "HSE06, relaxed": 3.84}, {"member": "cell 4, site 130 (Ga2Zn)", "r²SCAN": 3.15, "HSE06": 3.01, "DD-PBE0": 3.0, "HISS": 3.07, "HSE06, relaxed": 3.02}, {"member": "cell 4, site 162 (InGaZn)", "r²SCAN": 3.75, "HSE06": 3.59, "DD-PBE0": 3.59, "HISS": 3.65, "HSE06, relaxed": 3.59}, {"member": "cell 5, site 102 (In2GaZn)", "r²SCAN": 4.13, "HSE06": 3.95, "DD-PBE0": 3.95, "HISS": 4.08, "HSE06, relaxed": 3.95}, {"member": "cell 5, site 92 (In3Ga)", "r²SCAN": 4.66, "HSE06": 4.58, "DD-PBE0": 4.61, "HISS": 4.86, "HSE06, relaxed": 4.58}, {"member": "cell 6, site 119 (In3Zn)", "r²SCAN": 4.26, "HSE06": 4.13, "DD-PBE0": 4.14, "HISS": 4.38, "HSE06, relaxed": 4.1}, {"member": "cell 6, site 132 (GaZn3)", "r²SCAN": 4.22, "HSE06": 4.15, "DD-PBE0": 4.17, "HISS": 4.4, "HSE06, relaxed": 4.14}, {"member": "cell 7, site 117 (InGaZn)", "r²SCAN": 3.93, "HSE06": 3.8, "DD-PBE0": 3.8, "HISS": 3.97, "HSE06, relaxed": 3.8}, {"member": "cell 7, site 140 (In2Ga)", "r²SCAN": 4.12, "HSE06": 4.07, "DD-PBE0": 4.09, "HISS": 4.41, "HSE06, relaxed": 4.06}, {"member": "cell 8, site 114 (Ga2Zn)", "r²SCAN": 4.29, "HSE06": 4.28, "DD-PBE0": 4.32, "HISS": 4.58, "HSE06, relaxed": 4.28}, {"member": "cell 8, site 155 (In3Zn)", "r²SCAN": 3.81, "HSE06": 3.67, "DD-PBE0": 3.68, "HISS": 3.91, "HSE06, relaxed": 3.66}], "agreement": {"margin": 0.05, "all methods": {"on_each_member's_sign": {"agree": 16, "disagree": 0}, "on_each_pair's_order": {"agree": 102, "disagree": 4, "too_close_to_tell": 14}}, "HSE06 against r²SCAN": {"on_each_member's_sign": {"agree": 16, "disagree": 0}, "on_each_pair's_order": {"agree": 107, "disagree": 1, "too_close_to_tell": 12}, "mean_difference": -0.104, "mean_absolute_difference_as_percent_of_the_mean_size": 3.0, "mean_absolute_difference_in_changes_between_members_as_percent_of_their_mean_size": 14.4}, "DD-PBE0 against r²SCAN": {"on_each_member's_sign": {"agree": 16, "disagree": 0}, "on_each_pair's_order": {"agree": 106, "disagree": 1, "too_close_to_tell": 13}, "mean_difference": -0.095, "mean_absolute_difference_as_percent_of_the_mean_size": 2.8, "mean_absolute_difference_in_changes_between_members_as_percent_of_their_mean_size": 14.7}, "HISS against r²SCAN": {"on_each_member's_sign": {"agree": 16, "disagree": 0}, "on_each_pair's_order": {"agree": 105, "disagree": 3, "too_close_to_tell": 12}, "mean_difference": 0.108, "mean_absolute_difference_as_percent_of_the_mean_size": 3.5, "mean_absolute_difference_in_changes_between_members_as_percent_of_their_mean_size": 26.2}, "HSE06, relaxed against r²SCAN": {"on_each_member's_sign": {"agree": 15, "disagree": 0}, "on_each_pair's_order": {"agree": 92, "disagree": 0, "too_close_to_tell": 13}, "mean_difference": -0.121, "mean_absolute_difference_as_percent_of_the_mean_size": 3.1, "mean_absolute_difference_in_changes_between_members_as_percent_of_their_mean_size": 13.5}}}, {"quantity": "the energy of filling the same site's vacancy from H₂, from charge 0 to 0, for each H and with electrons at the conduction edge, in eV", "methods_and_checks": ["Plane-wave PAW DFT, in periodic amorphous cells of about 72 metal atoms that a learned potential quenched and r²SCAN relaxed. r²SCAN found the structures, and the hybrids are single points there. DD-PBE0 has 1/ε∞ of exact exchange, and HISS is a double range-separated hybrid. \"HSE06, relaxed\" is no single point, but has each structure converged again in HSE06. At each charge DFT relaxed starting structures about the site, and for a full shell that stayed there a learned potential proposed more. The lowest form at the site was taken, which needn't be the lowest in the cell. Where hops were searched, it then settled, step by step, into any lower minimum that it reaches with its electrons kept, either over less than 0.2 eV or, if that minimum is no hop away, by a way no higher than its lowest hop. Values are for the settled form unless they say otherwise. At charge 0 only forms with both H on metals were searched, and others may lie lower. At +2, which was searched less widely, the pair is H₂, or one H on metal with a hydroxyl near it. A formation energy has the Fermi level at the conduction edge, counts O from ½O₂ and H from ½H₂ at rest, and has Kumagai and Oba's correction for a charge's images. A level (q/q′) is the Fermi level at which those charges tie. Levels are counted from the same method's conduction edge in the perfect cell, with its atoms at rest, so a negative one is in the gap and a positive one in the band. A site that has no such form, as one that traps nothing, has no value. From each method's conduction edge, 29 levels lay on average 0.57 eV higher in r²SCAN than in the RPA with G₀W₀'s edge, and 0.40 higher in HSE06 (19 and 14% of G₀W₀'s gap). DD-PBE0's and HISS's differed from the RPA's by 2 and 5% of it (root mean squares), though their gaps are 17% wider. In a larger sample r²SCAN's offset from the RPA was about 60% greater in Ga₂O₃ than in In-rich films, and HSE06's 35% (from seven and eight levels), so both probably understate a fall in levels with Ga. Shallow forms may ionise in a larger cell, and are commonest in films with little Ga. We found no measured thermodynamic level or formation energy of this defect in an amorphous film, so those and their trends with composition are unchecked. HSE06's gap of amorphous InGaZnO₄ is 21% under measured ones, and DD-PBE0's and HISS's are 8 to 9% over."], "members": [{"member": "cell 1, site 81 (InGa2)", "r²SCAN": 0.12, "HSE06": 0.11, "DD-PBE0": 0.09, "HISS": 0.0, "HSE06, relaxed": 0.11}, {"member": "cell 1, site 94 (In3)", "r²SCAN": 0.14, "HSE06": 0.15, "DD-PBE0": 0.1, "HISS": -0.08, "HSE06, relaxed": 0.15}, {"member": "cell 2, site 136 (GaZn2)", "note": "The bare vacancy is shallow in r²SCAN.", "r²SCAN": -0.27, "HSE06": -0.23, "DD-PBE0": -0.25, "HISS": -0.3}, {"member": "cell 3, site 110 (In2Zn)", "r²SCAN": 0.24, "HSE06": 0.33, "DD-PBE0": 0.3, "HISS": 0.2, "HSE06, relaxed": 0.32}, {"member": "cell 3, site 151 (In3Zn)", "r²SCAN": 0.35, "HSE06": 0.37, "DD-PBE0": 0.34, "HISS": 0.26, "HSE06, relaxed": 0.36}, {"member": "cell 4, site 130 (Ga2Zn)", "r²SCAN": -0.22, "HSE06": -0.2, "DD-PBE0": -0.23, "HISS": -0.33, "HSE06, relaxed": -0.2}, {"member": "cell 4, site 162 (InGaZn)", "r²SCAN": -0.15, "HSE06": -0.13, "DD-PBE0": -0.16, "HISS": -0.25, "HSE06, relaxed": -0.13}, {"member": "cell 5, site 102 (In2GaZn)", "r²SCAN": 0.25, "HSE06": 0.28, "DD-PBE0": 0.24, "HISS": 0.12, "HSE06, relaxed": 0.28}, {"member": "cell 5, site 92 (In3Ga)", "r²SCAN": 0.35, "HSE06": 0.42, "DD-PBE0": 0.4, "HISS": 0.31, "HSE06, relaxed": 0.42}, {"member": "cell 6, site 119 (In3Zn)", "r²SCAN": 0.19, "HSE06": 0.24, "DD-PBE0": 0.21, "HISS": 0.12, "HSE06, relaxed": 0.23}, {"member": "cell 6, site 132 (GaZn3)", "r²SCAN": 0.03, "HSE06": 0.08, "DD-PBE0": 0.06, "HISS": -0.01, "HSE06, relaxed": 0.09}, {"member": "cell 7, site 117 (InGaZn)", "r²SCAN": 0.12, "HSE06": 0.17, "DD-PBE0": 0.15, "HISS": 0.1, "HSE06, relaxed": 0.17}, {"member": "cell 7, site 140 (In2Ga)", "r²SCAN": 0.2, "HSE06": 0.27, "DD-PBE0": 0.26, "HISS": 0.25, "HSE06, relaxed": 0.27}, {"member": "cell 8, site 114 (Ga2Zn)", "r²SCAN": 0.13, "HSE06": 0.19, "DD-PBE0": 0.17, "HISS": 0.11, "HSE06, relaxed": 0.19}, {"member": "cell 8, site 155 (In3Zn)", "r²SCAN": 0.19, "HSE06": 0.27, "DD-PBE0": 0.25, "HISS": 0.19, "HSE06, relaxed": 0.27}], "agreement": {"margin": 0.05, "all methods": {"on_each_member's_sign": {"agree": 12, "disagree": 1, "too_close_to_tell": 2}, "on_each_pair's_order": {"agree": 76, "disagree": 2, "too_close_to_tell": 27}}, "HSE06 against r²SCAN": {"on_each_member's_sign": {"agree": 14, "disagree": 0, "too_close_to_tell": 1}, "on_each_pair's_order": {"agree": 82, "disagree": 0, "too_close_to_tell": 23}, "mean_difference": 0.0433, "mean_absolute_difference_as_percent_of_the_mean_size": 22.7, "mean_absolute_difference_in_changes_between_members_as_percent_of_their_mean_size": 15.8}, "DD-PBE0 against r²SCAN": {"on_each_member's_sign": {"agree": 14, "disagree": 0, "too_close_to_tell": 1}, "on_each_pair's_order": {"agree": 81, "disagree": 0, "too_close_to_tell": 24}, "mean_difference": 0.0173, "mean_absolute_difference_as_percent_of_the_mean_size": 16.3, "mean_absolute_difference_in_changes_between_members_as_percent_of_their_mean_size": 18.8}, "HISS against r²SCAN": {"on_each_member's_sign": {"agree": 12, "disagree": 1, "too_close_to_tell": 2}, "on_each_pair's_order": {"agree": 77, "disagree": 2, "too_close_to_tell": 26}, "mean_difference": -0.0653, "mean_absolute_difference_as_percent_of_the_mean_size": 36.6, "mean_absolute_difference_in_changes_between_members_as_percent_of_their_mean_size": 35.1}, "HSE06, relaxed against r²SCAN": {"on_each_member's_sign": {"agree": 13, "disagree": 0, "too_close_to_tell": 1}, "on_each_pair's_order": {"agree": 69, "disagree": 0, "too_close_to_tell": 22}, "mean_difference": 0.0421, "mean_absolute_difference_as_percent_of_the_mean_size": 22.8, "mean_absolute_difference_in_changes_between_members_as_percent_of_their_mean_size": 19.1}}}, {"quantity": "the energy of filling the same site's vacancy from H₂, from charge +2 to 0, for each H and with electrons at the conduction edge, in eV", "methods_and_checks": ["Plane-wave PAW DFT, in periodic amorphous cells of about 72 metal atoms that a learned potential quenched and r²SCAN relaxed. r²SCAN found the structures, and the hybrids are single points there. DD-PBE0 has 1/ε∞ of exact exchange, and HISS is a double range-separated hybrid. \"HSE06, relaxed\" is no single point, but has each structure converged again in HSE06. At each charge DFT relaxed starting structures about the site, and for a full shell that stayed there a learned potential proposed more. The lowest form at the site was taken, which needn't be the lowest in the cell. Where hops were searched, it then settled, step by step, into any lower minimum that it reaches with its electrons kept, either over less than 0.2 eV or, if that minimum is no hop away, by a way no higher than its lowest hop. Values are for the settled form unless they say otherwise. At charge 0 only forms with both H on metals were searched, and others may lie lower. At +2, which was searched less widely, the pair is H₂, or one H on metal with a hydroxyl near it. A formation energy has the Fermi level at the conduction edge, counts O from ½O₂ and H from ½H₂ at rest, and has Kumagai and Oba's correction for a charge's images. A level (q/q′) is the Fermi level at which those charges tie. Levels are counted from the same method's conduction edge in the perfect cell, with its atoms at rest, so a negative one is in the gap and a positive one in the band. A site that has no such form, as one that traps nothing, has no value. From each method's conduction edge, 29 levels lay on average 0.57 eV higher in r²SCAN than in the RPA with G₀W₀'s edge, and 0.40 higher in HSE06 (19 and 14% of G₀W₀'s gap). DD-PBE0's and HISS's differed from the RPA's by 2 and 5% of it (root mean squares), though their gaps are 17% wider. In a larger sample r²SCAN's offset from the RPA was about 60% greater in Ga₂O₃ than in In-rich films, and HSE06's 35% (from seven and eight levels), so both probably understate a fall in levels with Ga. Shallow forms may ionise in a larger cell, and are commonest in films with little Ga. We found no measured thermodynamic level or formation energy of this defect in an amorphous film, so those and their trends with composition are unchecked. HSE06's gap of amorphous InGaZnO₄ is 21% under measured ones, and DD-PBE0's and HISS's are 8 to 9% over."], "members": [{"member": "cell 1, site 81 (InGa2)", "DD-PBE0": 0.09, "HISS": 0.04}, {"member": "cell 1, site 94 (In3)", "r²SCAN": 0.36, "HSE06": 0.21, "DD-PBE0": -0.22, "HISS": -0.2, "HSE06, relaxed": 0.18}, {"member": "cell 2, site 136 (GaZn2)", "r²SCAN": 0.21, "HSE06": 0.08, "DD-PBE0": -0.34, "HISS": -0.35}, {"member": "cell 3, site 110 (In2Zn)", "r²SCAN": 0.32, "HSE06": 0.24, "DD-PBE0": -0.19, "HISS": -0.19, "HSE06, relaxed": 0.23}, {"member": "cell 3, site 151 (In3Zn)", "r²SCAN": 0.42, "HSE06": 0.13, "DD-PBE0": -0.32, "HISS": -0.53, "HSE06, relaxed": 0.1}, {"member": "cell 4, site 130 (Ga2Zn)", "r²SCAN": 0.51, "HSE06": 0.37, "DD-PBE0": -0.05, "HISS": -0.02, "HSE06, relaxed": 0.34}, {"member": "cell 4, site 162 (InGaZn)", "r²SCAN": -0.05, "HSE06": -0.22, "DD-PBE0": -0.64, "HISS": -0.63, "HSE06, relaxed": -0.24}, {"member": "cell 5, site 102 (In2GaZn)", "r²SCAN": 0.26, "HSE06": 0.05, "DD-PBE0": -0.37, "HISS": -0.4, "HSE06, relaxed": 0.02}, {"member": "cell 5, site 92 (In3Ga)", "r²SCAN": 0.3, "HSE06": 0.12, "DD-PBE0": -0.3, "HISS": -0.34, "HSE06, relaxed": 0.09}, {"member": "cell 6, site 119 (In3Zn)", "r²SCAN": -0.07, "HSE06": -0.23, "DD-PBE0": -0.65, "HISS": -0.66, "HSE06, relaxed": -0.26}, {"member": "cell 6, site 132 (GaZn3)", "r²SCAN": -0.03, "HSE06": -0.17, "DD-PBE0": -0.59, "HISS": -0.58, "HSE06, relaxed": -0.19}, {"member": "cell 7, site 117 (InGaZn)", "r²SCAN": 0.02, "HSE06": -0.06, "DD-PBE0": -0.46, "HISS": -0.38, "HSE06, relaxed": -0.09}, {"member": "cell 7, site 140 (In2Ga)", "r²SCAN": 0.33, "HSE06": 0.14, "DD-PBE0": -0.28, "HISS": -0.26, "HSE06, relaxed": 0.09}, {"member": "cell 8, site 114 (Ga2Zn)", "r²SCAN": 0.26, "HSE06": 0.16, "DD-PBE0": -0.24, "HISS": -0.19, "HSE06, relaxed": 0.15}, {"member": "cell 8, site 155 (In3Zn)", "r²SCAN": -0.04, "HSE06": -0.24, "DD-PBE0": -0.67, "HISS": -0.69, "HSE06, relaxed": -0.27}]}, {"quantity": "the barrier of the lowest hop found at charge 0 (from two H on metals to one H on metal and a hydroxyl), in eV", "methods_and_checks": ["Plane-wave PAW DFT, in periodic amorphous cells of about 72 metal atoms that a learned potential quenched and r²SCAN relaxed. r²SCAN found the structures, and the hybrids are single points there. DD-PBE0 has 1/ε∞ of exact exchange, and HISS is a double range-separated hybrid. \"HSE06, relaxed\" is no single point, but has each structure converged again in HSE06. At each charge DFT relaxed starting structures about the site, and for a full shell that stayed there a learned potential proposed more. The lowest form at the site was taken, which needn't be the lowest in the cell. Where hops were searched, it then settled, step by step, into any lower minimum that it reaches with its electrons kept, either over less than 0.2 eV or, if that minimum is no hop away, by a way no higher than its lowest hop. Values are for the settled form unless they say otherwise. At charge 0 only forms with both H on metals were searched, and others may lie lower. At +2, which was searched less widely, the pair is H₂, or one H on metal with a hydroxyl near it. A hop moves an O or H by over 1.5 Å to another site, or changes what an H is bonded to. It keeps any trapped electrons at every minimum and saddle on its way, and in r²SCAN has a barrier back of at least 0.15 eV. Its barrier is r²SCAN's highest saddle over the start, with no zero-point energy or correction for images. Where it has several, those within 0.1 eV of that one were tested too, and some lower ones, as where its prefactor is large. Its rate adds the waiting time over any of them that lengthens the wait by a quarter or more in some method. An untested one may still be the slowest. A rate is along that one way, and counts no time in any minimum but the start. A hop's end may fall further. A single hop may be undone, so these aren't the activation energies of diffusion. A hop is a site's lowest of its sort in r²SCAN, even where the defect would sooner ionise. A site has no value where none of that sort was converged, and may have none where its search suggests a lower one, so those that have one needn't be typical. Nor has it one in a method in which the hop is shallow, with a filled level at its start or a counted saddle over the conduction edge or within 0.3 eV of it. Against the RPA at the same structures, 36 barriers of defects with H were on average 12% lower in r²SCAN, and 7 to 8% in HSE06 and DD-PBE0, while HISS's scattered by 12%. For 24 of bare vacancies, the root mean square difference was 5% in HSE06 and DD-PBE0, 10% in r²SCAN and 14% in HISS. Converged again in cells eight times as large, in r²SCAN at the lower cutoff, 61 barriers moved by 0.10 eV (root mean square; 12% of their mean), and most where the defect rearranges the film widely. Nine more had saddles whose filled level lay over r²SCAN's conduction edge or within 0.3 eV of it, and at least four of those ionised. Even with their electrons kept at the defect, the nine fell by 25% on average (17% in HSE06 at those structures), and two by over 75%. We found no measured barrier or rate that is known to be this defect's, so these values are unchecked. Models of films' anneals and transistors' drift that were built on like calculations have missed their tests against measurements."], "members": [{"member": "cell 1, site 81 (InGa2)", "r²SCAN": 0.53, "HSE06": 0.58, "DD-PBE0": 0.63, "HISS": 0.84, "HSE06, relaxed": 0.58}, {"member": "cell 3, site 110 (In2Zn)", "r²SCAN": 1.26, "HSE06": 1.23, "DD-PBE0": 1.27, "HISS": 1.35, "HSE06, relaxed": 1.25}, {"member": "cell 3, site 151 (In3Zn)", "r²SCAN": 0.89, "HSE06": 0.96, "DD-PBE0": 0.99, "HISS": 1.09, "HSE06, relaxed": 0.97}, {"member": "cell 4, site 130 (Ga2Zn)", "r²SCAN": 1.13, "HSE06": 1.27, "DD-PBE0": 1.32, "HISS": 1.52, "HSE06, relaxed": 1.26}, {"member": "cell 4, site 162 (InGaZn)", "r²SCAN": 1.14, "HSE06": 1.19, "DD-PBE0": 1.24, "HISS": 1.47, "HSE06, relaxed": 1.19}, {"member": "cell 5, site 102 (In2GaZn)", "r²SCAN": 1.64, "HSE06": 1.65, "DD-PBE0": 1.68, "HISS": 1.86, "HSE06, relaxed": 1.65}, {"member": "cell 5, site 92 (In3Ga)", "r²SCAN": 1.6, "HSE06": 1.63, "DD-PBE0": 1.66, "HISS": 1.8, "HSE06, relaxed": 1.61}, {"member": "cell 6, site 119 (In3Zn)", "r²SCAN": 1.45, "HSE06": 1.49, "DD-PBE0": 1.55, "HISS": 1.77, "HSE06, relaxed": 1.51}, {"member": "cell 6, site 132 (GaZn3)", "r²SCAN": 1.35, "HSE06": 1.47, "DD-PBE0": 1.53, "HISS": 1.77, "HSE06, relaxed": 1.46}, {"member": "cell 7, site 117 (InGaZn)", "r²SCAN": 1.08, "HSE06": 1.21, "DD-PBE0": 1.27, "HISS": 1.57, "HSE06, relaxed": 1.21}, {"member": "cell 8, site 114 (Ga2Zn)", "r²SCAN": 1.47, "HSE06": 1.58, "DD-PBE0": 1.64, "HISS": 1.9, "HSE06, relaxed": 1.58}], "agreement": {"margin": 0.05, "all methods": {"on_each_member's_sign": {"agree": 11, "disagree": 0}, "on_each_pair's_order": {"agree": 42, "disagree": 5, "too_close_to_tell": 8}}, "HSE06 against r²SCAN": {"on_each_member's_sign": {"agree": 11, "disagree": 0}, "on_each_pair's_order": {"agree": 45, "disagree": 0, "too_close_to_tell": 10}, "mean_difference": 0.0655, "mean_absolute_difference_as_percent_of_the_mean_size": 5.8, "mean_absolute_difference_in_changes_between_members_as_percent_of_their_mean_size": 16.9}, "DD-PBE0 against r²SCAN": {"on_each_member's_sign": {"agree": 11, "disagree": 0}, "on_each_pair's_order": {"agree": 44, "disagree": 0, "too_close_to_tell": 11}, "mean_difference": 0.113, "mean_absolute_difference_as_percent_of_the_mean_size": 9.2, "mean_absolute_difference_in_changes_between_members_as_percent_of_their_mean_size": 19.2}, "HISS against r²SCAN": {"on_each_member's_sign": {"agree": 11, "disagree": 0}, "on_each_pair's_order": {"agree": 42, "disagree": 5, "too_close_to_tell": 8}, "mean_difference": 0.309, "mean_absolute_difference_as_percent_of_the_mean_size": 25.1, "mean_absolute_difference_in_changes_between_members_as_percent_of_their_mean_size": 37.8}, "HSE06, relaxed against r²SCAN": {"on_each_member's_sign": {"agree": 11, "disagree": 0}, "on_each_pair's_order": {"agree": 46, "disagree": 0, "too_close_to_tell": 9}, "mean_difference": 0.0664, "mean_absolute_difference_as_percent_of_the_mean_size": 5.5, "mean_absolute_difference_in_changes_between_members_as_percent_of_their_mean_size": 15.7}}}, {"quantity": "the barrier of the lowest hop found at charge 0 (H moves among the metals), in eV", "methods_and_checks": ["Plane-wave PAW DFT, in periodic amorphous cells of about 72 metal atoms that a learned potential quenched and r²SCAN relaxed. r²SCAN found the structures, and the hybrids are single points there. DD-PBE0 has 1/ε∞ of exact exchange, and HISS is a double range-separated hybrid. \"HSE06, relaxed\" is no single point, but has each structure converged again in HSE06. At each charge DFT relaxed starting structures about the site, and for a full shell that stayed there a learned potential proposed more. The lowest form at the site was taken, which needn't be the lowest in the cell. Where hops were searched, it then settled, step by step, into any lower minimum that it reaches with its electrons kept, either over less than 0.2 eV or, if that minimum is no hop away, by a way no higher than its lowest hop. Values are for the settled form unless they say otherwise. At charge 0 only forms with both H on metals were searched, and others may lie lower. At +2, which was searched less widely, the pair is H₂, or one H on metal with a hydroxyl near it. A hop moves an O or H by over 1.5 Å to another site, or changes what an H is bonded to. It keeps any trapped electrons at every minimum and saddle on its way, and in r²SCAN has a barrier back of at least 0.15 eV. Its barrier is r²SCAN's highest saddle over the start, with no zero-point energy or correction for images. Where it has several, those within 0.1 eV of that one were tested too, and some lower ones, as where its prefactor is large. Its rate adds the waiting time over any of them that lengthens the wait by a quarter or more in some method. An untested one may still be the slowest. A rate is along that one way, and counts no time in any minimum but the start. A hop's end may fall further. A single hop may be undone, so these aren't the activation energies of diffusion. A hop is a site's lowest of its sort in r²SCAN, even where the defect would sooner ionise. A site has no value where none of that sort was converged, and may have none where its search suggests a lower one, so those that have one needn't be typical. Nor has it one in a method in which the hop is shallow, with a filled level at its start or a counted saddle over the conduction edge or within 0.3 eV of it. Against the RPA at the same structures, 36 barriers of defects with H were on average 12% lower in r²SCAN, and 7 to 8% in HSE06 and DD-PBE0, while HISS's scattered by 12%. For 24 of bare vacancies, the root mean square difference was 5% in HSE06 and DD-PBE0, 10% in r²SCAN and 14% in HISS. Converged again in cells eight times as large, in r²SCAN at the lower cutoff, 61 barriers moved by 0.10 eV (root mean square; 12% of their mean), and most where the defect rearranges the film widely. Nine more had saddles whose filled level lay over r²SCAN's conduction edge or within 0.3 eV of it, and at least four of those ionised. Even with their electrons kept at the defect, the nine fell by 25% on average (17% in HSE06 at those structures), and two by over 75%. We found no measured barrier or rate that is known to be this defect's, so these values are unchecked. Models of films' anneals and transistors' drift that were built on like calculations have missed their tests against measurements."], "members": [{"member": "cell 1, site 81 (InGa2)", "r²SCAN": 0.9, "HSE06": 1.03, "DD-PBE0": 1.05, "HISS": 1.22, "HSE06, relaxed": 1.03}, {"member": "cell 2, site 136 (GaZn2)", "r²SCAN": 0.6, "HSE06": 0.59, "DD-PBE0": 0.59, "HISS": 0.58}, {"member": "cell 2, site 148 (In2GaZn)", "note": "Its defect led to a lower form of the cell.", "r²SCAN": 0.51, "HSE06": 0.5, "DD-PBE0": 0.5, "HISS": 0.5}, {"member": "cell 3, site 110 (In2Zn)", "r²SCAN": 0.36, "HSE06": 0.29, "DD-PBE0": 0.3, "HISS": 0.34, "HSE06, relaxed": 0.31}, {"member": "cell 3, site 151 (In3Zn)", "r²SCAN": 0.35, "HSE06": 0.44, "DD-PBE0": 0.44, "HISS": 0.48}, {"member": "cell 4, site 130 (Ga2Zn)", "r²SCAN": 0.23, "HSE06": 0.19, "DD-PBE0": 0.19, "HISS": 0.14, "HSE06, relaxed": 0.19}, {"member": "cell 4, site 162 (InGaZn)", "r²SCAN": 1.72, "HSE06": 1.73, "DD-PBE0": 1.76, "HISS": 1.93, "HSE06, relaxed": 1.71}, {"member": "cell 5, site 102 (In2GaZn)", "r²SCAN": 0.77, "HSE06": 0.83, "DD-PBE0": 0.87, "HISS": 1.04, "HSE06, relaxed": 0.84}, {"member": "cell 5, site 92 (In3Ga)", "r²SCAN": 0.82, "HSE06": 0.9, "DD-PBE0": 0.93, "HISS": 1.12, "HSE06, relaxed": 0.89}, {"member": "cell 6, site 119 (In3Zn)", "r²SCAN": 0.69, "HSE06": 0.55, "DD-PBE0": 0.54, "HISS": 0.5, "HSE06, relaxed": 0.57}, {"member": "cell 6, site 132 (GaZn3)", "r²SCAN": 0.76, "HSE06": 0.77, "DD-PBE0": 0.77, "HISS": 0.76, "HSE06, relaxed": 0.77}, {"member": "cell 7, site 117 (InGaZn)", "r²SCAN": 0.57, "HISS": 0.48, "HSE06, relaxed": 0.54}, {"member": "cell 8, site 114 (Ga2Zn)", "r²SCAN": 1.55, "HSE06": 1.62, "DD-PBE0": 1.65, "HISS": 1.81, "HSE06, relaxed": 1.62}, {"member": "cell 8, site 155 (In3Zn)", "r²SCAN": 0.62, "HSE06": 0.59, "DD-PBE0": 0.59, "HISS": 0.53, "HSE06, relaxed": 0.6}]}, {"quantity": "the barrier of the lowest hop found at charge 0 (from two H on metals to H₂), in eV", "methods_and_checks": ["Plane-wave PAW DFT, in periodic amorphous cells of about 72 metal atoms that a learned potential quenched and r²SCAN relaxed. r²SCAN found the structures, and the hybrids are single points there. DD-PBE0 has 1/ε∞ of exact exchange, and HISS is a double range-separated hybrid. \"HSE06, relaxed\" is no single point, but has each structure converged again in HSE06. At each charge DFT relaxed starting structures about the site, and for a full shell that stayed there a learned potential proposed more. The lowest form at the site was taken, which needn't be the lowest in the cell. Where hops were searched, it then settled, step by step, into any lower minimum that it reaches with its electrons kept, either over less than 0.2 eV or, if that minimum is no hop away, by a way no higher than its lowest hop. Values are for the settled form unless they say otherwise. At charge 0 only forms with both H on metals were searched, and others may lie lower. At +2, which was searched less widely, the pair is H₂, or one H on metal with a hydroxyl near it. A hop moves an O or H by over 1.5 Å to another site, or changes what an H is bonded to. It keeps any trapped electrons at every minimum and saddle on its way, and in r²SCAN has a barrier back of at least 0.15 eV. Its barrier is r²SCAN's highest saddle over the start, with no zero-point energy or correction for images. Where it has several, those within 0.1 eV of that one were tested too, and some lower ones, as where its prefactor is large. Its rate adds the waiting time over any of them that lengthens the wait by a quarter or more in some method. An untested one may still be the slowest. A rate is along that one way, and counts no time in any minimum but the start. A hop's end may fall further. A single hop may be undone, so these aren't the activation energies of diffusion. A hop is a site's lowest of its sort in r²SCAN, even where the defect would sooner ionise. A site has no value where none of that sort was converged, and may have none where its search suggests a lower one, so those that have one needn't be typical. Nor has it one in a method in which the hop is shallow, with a filled level at its start or a counted saddle over the conduction edge or within 0.3 eV of it. Against the RPA at the same structures, 36 barriers of defects with H were on average 12% lower in r²SCAN, and 7 to 8% in HSE06 and DD-PBE0, while HISS's scattered by 12%. For 24 of bare vacancies, the root mean square difference was 5% in HSE06 and DD-PBE0, 10% in r²SCAN and 14% in HISS. Converged again in cells eight times as large, in r²SCAN at the lower cutoff, 61 barriers moved by 0.10 eV (root mean square; 12% of their mean), and most where the defect rearranges the film widely. Nine more had saddles whose filled level lay over r²SCAN's conduction edge or within 0.3 eV of it, and at least four of those ionised. Even with their electrons kept at the defect, the nine fell by 25% on average (17% in HSE06 at those structures), and two by over 75%. We found no measured barrier or rate that is known to be this defect's, so these values are unchecked. Models of films' anneals and transistors' drift that were built on like calculations have missed their tests against measurements."], "members": [{"member": "cell 1, site 81 (InGa2)", "r²SCAN": 1.21, "HSE06": 1.26, "DD-PBE0": 1.28, "HISS": 1.36, "HSE06, relaxed": 1.27}, {"member": "cell 2, site 136 (GaZn2)", "HSE06": 1.43, "DD-PBE0": 1.5, "HISS": 1.64}, {"member": "cell 2, site 148 (In2GaZn)", "note": "Its defect led to a lower form of the cell.", "HSE06": 1.29, "DD-PBE0": 1.33, "HISS": 1.46, "HSE06, relaxed": 1.27}, {"member": "cell 3, site 110 (In2Zn)", "r²SCAN": 1.27, "HSE06": 1.34, "DD-PBE0": 1.41, "HISS": 1.6, "HSE06, relaxed": 1.33}, {"member": "cell 3, site 151 (In3Zn)", "r²SCAN": 1.23, "HSE06": 1.3, "DD-PBE0": 1.32, "HISS": 1.38, "HSE06, relaxed": 1.31}, {"member": "cell 4, site 130 (Ga2Zn)", "r²SCAN": 1.55, "HSE06": 1.61, "DD-PBE0": 1.66, "HISS": 1.8, "HSE06, relaxed": 1.61}, {"member": "cell 4, site 162 (InGaZn)", "r²SCAN": 1.49, "HSE06": 1.53, "DD-PBE0": 1.58, "HISS": 1.8, "HSE06, relaxed": 1.53}, {"member": "cell 5, site 102 (In2GaZn)", "HSE06": 0.99, "DD-PBE0": 1.05, "HISS": 1.25, "HSE06, relaxed": 0.99}, {"member": "cell 5, site 92 (In3Ga)", "r²SCAN": 1.32, "HSE06": 1.33, "DD-PBE0": 1.37, "HISS": 1.54, "HSE06, relaxed": 1.33}, {"member": "cell 6, site 119 (In3Zn)", "HSE06": 1.21, "DD-PBE0": 1.24, "HISS": 1.36, "HSE06, relaxed": 1.22}, {"member": "cell 6, site 132 (GaZn3)", "r²SCAN": 1.54, "HSE06": 1.55, "DD-PBE0": 1.58, "HISS": 1.7, "HSE06, relaxed": 1.54}, {"member": "cell 7, site 117 (InGaZn)", "r²SCAN": 1.05, "HSE06": 1.12, "DD-PBE0": 1.17, "HISS": 1.3, "HSE06, relaxed": 1.13}, {"member": "cell 8, site 114 (Ga2Zn)", "r²SCAN": 1.26, "HSE06": 1.33, "DD-PBE0": 1.37, "HISS": 1.54, "HSE06, relaxed": 1.33}, {"member": "cell 8, site 155 (In3Zn)", "r²SCAN": 1.15, "HSE06": 1.21, "DD-PBE0": 1.25, "HISS": 1.33, "HSE06, relaxed": 1.2}], "agreement": {"margin": 0.05, "all methods": {"on_each_member's_sign": {"agree": 14, "disagree": 0}, "on_each_pair's_order": {"agree": 66, "disagree": 0, "too_close_to_tell": 25}}, "DD-PBE0 against HSE06": {"on_each_member's_sign": {"agree": 14, "disagree": 0}, "on_each_pair's_order": {"agree": 75, "disagree": 0, "too_close_to_tell": 16}, "mean_difference": 0.0436, "mean_absolute_difference_as_percent_of_the_mean_size": 3.3, "mean_absolute_difference_in_changes_between_members_as_percent_of_their_mean_size": 9.5}, "HISS against HSE06": {"on_each_member's_sign": {"agree": 14, "disagree": 0}, "on_each_pair's_order": {"agree": 69, "disagree": 0, "too_close_to_tell": 22}, "mean_difference": 0.183, "mean_absolute_difference_as_percent_of_the_mean_size": 13.8, "mean_absolute_difference_in_changes_between_members_as_percent_of_their_mean_size": 35.7}, "HSE06, relaxed against HSE06": {"on_each_member's_sign": {"agree": 13, "disagree": 0}, "on_each_pair's_order": {"agree": 61, "disagree": 0, "too_close_to_tell": 17}, "mean_difference": -0.000769, "mean_absolute_difference_as_percent_of_the_mean_size": 0.5, "mean_absolute_difference_in_changes_between_members_as_percent_of_their_mean_size": 5.4}, "r²SCAN against HSE06": {"on_each_member's_sign": {"agree": 10, "disagree": 0}, "on_each_pair's_order": {"agree": 34, "disagree": 0, "too_close_to_tell": 11}, "mean_difference": -0.051, "mean_absolute_difference_as_percent_of_the_mean_size": 3.8, "mean_absolute_difference_in_changes_between_members_as_percent_of_their_mean_size": 14.2}}}]}